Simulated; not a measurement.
{"formula": "Pd2O3", "space_group": "C2/m", "property": "altermagnetism and spin splitting", "method": {"name": "r²SCAN", "program": "dft", "known_error": "Its classing of a given order agreed with a second analysis for all 137 antiferromagnets in our tests, so it is as sure as the calculated order and structure."}, "notes": ["These values belong to the calculated collinear order, which may well not be the real one, and another order would have others.", "The remaining notes are on the crystal's structure and ground state.", "Without a U, r²SCAN can turn an insulating oxide or halide with moments into a metal.", "r²SCAN can give a metal moments that are too large, or that the real one lacks, and can choose the wrong order."], "values": {"is_altermagnet": false, "largest_spin_moment_within_a_sphere_μB": 0.38}, "structure": {"cell": {"a": 11.932, "b": 3.075, "c": 6.32, "beta": 102.12}, "sites": [["Pd", "2a", 0, 0, 0], ["Pd", "2d", 0, 0.5, 0.5], ["Pd", "4i", 0.2486, 0, 0.7432], ["O", "4i", 0.1727, 0, 0.0763], ["O", "4i", 0.3298, 0, 0.4463], ["O", "4i", 0.4761, 0, 0.1852]], "relaxed_in": "r²SCAN", "starting_structure": "a calculated one from the Open Quantum Materials Database"}, "ground_state": {"method": "r²SCAN", "program": "dft", "energy_above_hull_meV_per_atom": 6, "magnetic_order": "antiferromagnetic"}, "notes_on_the_results": {"notes": ["In the calculated order, spins are parallel out to 3.07 Å, and opposed in all of the Pd3–Pd3 pairs at 3.44 Å and in all at 3.59 Å. An element's sites are numbered as they come in the structure. The real crystal's pattern can be another.", "It isn't an altermagnet, since a translation takes one spin's atoms to the other's, which makes the two spins' bands the same at every k-point. None of the orders that were searched is one.", "The remaining notes are on the crystal's structure and ground state.", "The crystal lies 6 meV per atom above another structure of this formula, one from OQMD in space group Cmmm."]}}